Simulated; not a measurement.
{"guest": "Hf", "face": "γ-TiAl(110)", "about": "Hf in place of Ti, from the face inwards. That bears on whether it gathers at the face of a growing film of TiAl, or is buried in it. The face was cut from the crystal with a = 2.81, c = 4.06 Å, with Al outermost. Its indices are those of the usual four-atom cell, whose a is √2 times that one. In r²SCAN+rVV10 a thinner clean slab has a lower magnetic state, which isn't used.", "method": "Plane-wave PAW DFT in VASP 6.6.1, with its usual datasets at 450 eV. rev-vdW-DF2 made the structures, from the proposals of the learned potential PET-MAD. RPBE, BEEF-vdW and r²SCAN+rVV10 are single points on those, with all lengths scaled to each one's own lattice. The face is an ideal one, in a small cell with no other defect, and energies are electronic unless they say otherwise. The slab is Al30Ti24, 11.2 Å thick with its lowest 18 atoms held, in a cell of 0.68 nm² by 24.7 Å. Its k-mesh is 3×3 for structures and 4×4 shifted for energies, which are extrapolated from a Gaussian smearing of 0.2 eV, and have a dipole correction. The slab's runs have no spin, and each state was tested for a magnet from one start in rev-vdW-DF2. Against rev-vdW-DF2's, lengths are +1.2% in RPBE, +0.4% in BEEF-vdW, +0.0% in r²SCAN+rVV10. The guest is counted from solid Hf, and the atom that it replaces from solid Ti, which needn't be in equilibrium with this compound.", "search": "One Ti atom was replaced in each of 2 of its planes. At each site, PET-MAD relaxed 32 starts up to 1.5 Å off the site, and DFT the lowest one or two that stayed within 2.4 Å of it and left the other atoms on theirs. Any structure in which whole planes of the film had slid was set aside, even if lower, since these values are for the unfaulted film. The guest may be lower between the atoms, on top of the face, or where a neighbour has filled the site, none of which is sought here, and nor is any barrier.", "known_errors": ["Our check against measurements, mostly quoted ones, had only lone atoms in pure metals, with no halogen and only two on a lattice site. It added the interstitials' zero-point energies. For the deepest H's energy against the enthalpy of solution in the bulk, in 14 cases (H), rev-vdW-DF2 was off by a mean 0.11 eV (24% of their mean size), and by 21% in the changes between them, which met our mark. The first figure is 42% in RPBE, 52% in BEEF-vdW and 23% in r²SCAN+rVV10. For the face's state against the deepest, beside the enthalpy of segregation, in 15 cases (C, S, Si and H), rev-vdW-DF2 was off by a mean 0.29 eV (23% of their mean size), and by 56% in the changes between them, which missed our mark. The first figure is 25% in RPBE, 25% in BEEF-vdW and 30% in r²SCAN+rVV10. Those on a lattice site were off by 0.70 eV (50%) and 0.75 eV (79%), against measurements that we had marked beforehand as weak.", "In random samples, the differences between a case's states and tops moved by a mean 0.01 eV (1% of their mean size) and at most 0.10 eV, in 174 cases, with two more k-points each way in rev-vdW-DF2. Lone atoms' formation energies then moved by a mean 0.01 eV (1% of their mean size) and at most 0.14 eV, in 171 cases. The Bader charges' grid wasn't tested.", "Our DFT code, a second code with its own datasets, differed on the energies between states and tops by a mean 0.02 eV (1% of their mean size) and at most 0.14 eV, in 122 cases, and in r²SCAN+rVV10 by a mean 0.02 eV (1% of their mean size) and at most 0.15 eV, in 122 cases. It didn't repeat the formation energies.", "On lattice sites, a larger slab moved those differences in rev-vdW-DF2 by a mean 0.11 eV (13% of their mean size) and at most 0.53 eV, in 18 cases, and the formation energies by a mean 0.09 eV (5% of their mean size) and at most 0.59 eV, in 20 cases.", "Between the atoms, a larger slab moved those differences in rev-vdW-DF2 by a mean 0.08 eV (4% of their mean size) and at most 0.37 eV, in 9 cases, and the formation energies by a mean 0.05 eV (4% of their mean size) and at most 0.20 eV, in 9 cases.", "With three times the starts, on the same potential, 1 of 119 states and 1 of 15 tops were new or over 0.05 eV lower."], "sites": [{"site_under_the_outermost_atoms_Å": 1.3, "the_guest_lies": "in the site", "formation_energy_eV": {"rev-vdW-DF2": 0.14, "RPBE": 0.13, "BEEF-vdW": 0.16, "r²SCAN+rVV10": 0.15, "range": "0.03 eV, 21% of their mean size", "signs": "agree"}, "energy_over_that_at_4.2_Å_eV": {"rev-vdW-DF2": -0.09, "RPBE": -0.11, "BEEF-vdW": -0.1, "r²SCAN+rVV10": -0.1, "range": "0.02 eV, of values near zero", "signs": "agree"}, "in_rev-vdW-DF2": {"move_off_the_site_Å": 0.11, "height_over_the_clean_face's_outermost_atoms_Å": -1.2, "nearest_neighbours_Å": {"Ti": [2.84, 2.84, 2.96], "Al": [2.85, 2.85, 2.85, 2.85, 2.92, 2.92, 2.92, 2.92]}, "bader_charge_e": 0.4, "largest_move_of_a_film_atom_Å": 0.11, "it_and_its_neighbours_Å": "Hf 0.00 0.00 -1.20; Ti 0.93 -2.68 -1.25; Ti -0.93 2.68 -1.25; Al 1.53 2.05 0.05; Al -1.53 -2.05 0.05; Al -2.48 0.67 0.05; Al 2.48 -0.67 0.05; Al 1.46 2.00 -2.74; Al -1.46 -2.00 -2.74; Al -2.39 0.68 -2.74; Al 2.39 -0.67 -2.74; Ti 0.00 0.00 -4.17"}}, {"site_under_the_outermost_atoms_Å": 4.2, "the_guest_lies": "in the site", "formation_energy_eV": {"rev-vdW-DF2": 0.23, "RPBE": 0.23, "BEEF-vdW": 0.26, "r²SCAN+rVV10": 0.25, "range": "0.03 eV, 12% of their mean size", "signs": "agree"}, "in_rev-vdW-DF2": {"move_off_the_site_Å": 0.03, "height_over_the_clean_face's_outermost_atoms_Å": -4.12, "nearest_neighbours_Å": {"Ti": [2.84, 2.84, 2.84, 2.9], "Al": [2.87, 2.88, 2.88, 2.88, 2.88, 2.88, 2.88, 2.88]}, "bader_charge_e": 0.33, "largest_move_of_a_film_atom_Å": 0.09, "it_and_its_neighbours_Å": "Hf 0.00 0.00 -4.12; Ti 0.00 0.00 -6.96; Ti 0.92 -2.69 -4.13; Ti -0.92 2.69 -4.13; Al 1.47 2.01 -5.55; Al -2.40 0.68 -5.55; Al -1.47 -2.02 -5.55; Al 2.40 -0.68 -5.55; Al -1.47 -2.01 -2.68; Al 1.47 2.02 -2.68; Al 2.41 -0.68 -2.68; Al -2.41 0.68 -2.68; Ti 0.00 0.00 -1.22"}}], "run_times": ["rev-vdW-DF2 single points on a crystal at several volumes in VASP, 3 runs (2 atoms): 267 to 539 s each on 16 vCPUs (AMD EPYC, Intel Xeon).", "RPBE single points on a crystal at several volumes in VASP, 3 runs (2 atoms): 37 to 63 s each on 16 vCPUs (AMD EPYC).", "BEEF-vdW single points on a crystal at several volumes in VASP, 3 runs (2 atoms): 256 to 542 s each on 16 vCPUs (AMD EPYC, Intel Xeon).", "r²SCAN+rVV10 single points on a crystal at several volumes in VASP, 3 runs (2 atoms): 143 to 334 s each on 16 vCPUs (AMD EPYC, Intel Xeon).", "a search with the learned potential PET-MAD, 3 runs (54 atoms): 42 to 46 s each on 16 vCPUs (AMD EPYC, Intel Xeon).", "rev-vdW-DF2 relaxation of a slab in VASP, with the learned potential PET-MAD choosing the steps, 4 runs (54 atoms): 562 to 2,026 s each on 16 vCPUs (AMD EPYC, Intel Xeon).", "rev-vdW-DF2 single point on a slab in VASP, with Bader's charges by critic2, 3 runs (54 atoms): 437 to 651 s each on 16 vCPUs (AMD EPYC, Intel Xeon).", "RPBE, BEEF-vdW and r²SCAN+rVV10 single points on a slab in VASP, 3 runs (54 atoms): 1,764 to 3,920 s each on 16 vCPUs (AMD EPYC).", "rev-vdW-DF2 test for spin in VASP, 3 runs (54 atoms): 1,251 to 1,882 s each on 16 vCPUs (AMD EPYC, Intel Xeon)."]}